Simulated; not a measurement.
{"material": "amorphous Ge₂₃In₁₅Te₆₂", "nominal_atomic_percent": {"Ge": 23.0, "In": 15.0, "Te": 62.0}, "how_its_cells_were_made": "A learned potential (a NEP) cooled 6 melts of about 101 atoms (starting temperature 1200 K) at 0.7 K/ps, under 0.3 GPa, and another, PET-MAD, annealed them. VASP, in r²SCAN+rVV10 without spin, then relaxed each glass's atoms and volume at 0 K. The melts were cooled under a load, which was chosen to bring six trial glasses near their measured densities. So fast a quench leaves more disorder than a real glass has, and the composition may really crystallise or unmix.", "remarks": ["Some of these results are doubtful; see the notes after them."], "cell": "Number 3 of 5. One cell's values scatter about the glass's.", "atoms_in_the_cell": {"Ge": 23, "In": 16, "Te": 63}, "structure": {"method": "A learned potential's quench, last relaxed in r²SCAN+rVV10 by our DFT code.", "cubic_cell_side_angstrom": 15.033, "positions_angstrom": {"Ge": [[12.34, 14.91, 1.38], [9.45, 5.09, 13.38], [14.72, 8.78, 2.69], [14.29, 5.13, 3.91], [4.03, 9.42, 10.66], [11.84, 12.95, 10.03], [6.97, 2.03, 11.47], [9.2, 1.72, 6.35], [5.7, 3.83, 0.01], [1.48, 5.05, 2.51], [14.48, 9.83, 10.51], [8.3, 8.71, 10.86], [6.94, 10.55, 7.07], [11.35, 1.66, 10.48], [1.82, 13.62, 4.93], [1.7, 3.59, 6.96], [11.93, 8.08, 13.41], [8.53, 5.51, 1.91], [0.24, 3.78, 10.4], [8.9, 2.0, 3.18], [7.89, 10.04, 2.16], [13.66, 12.55, 13.17], [5.72, 13.2, 11.95]], "In": [[9.38, 12.8, 4.52], [1.28, 8.8, 13.71], [3.82, 7.18, 6.78], [14.13, 1.64, 14.38], [5.56, 3.15, 5.4], [1.07, 13.07, 1.31], [11.03, 8.82, 7.49], [5.44, 9.6, 14.06], [3.31, 11.71, 7.66], [9.95, 14.82, 13.17], [12.32, 4.5, 7.79], [4.61, 6.98, 2.49], [3.34, 1.93, 12.94], [5.71, 13.34, 4.78], [10.96, 6.68, 1.88], [14.35, 11.68, 7.2]], "Te": [[3.62, 4.74, 8.29], [5.22, 9.67, 1.86], [11.26, 12.98, 14.82], [12.05, 10.69, 11.44], [7.29, 3.18, 7.72], [11.65, 1.8, 7.52], [13.7, 13.07, 2.96], [11.51, 2.12, 13.48], [13.63, 14.4, 11.16], [10.71, 10.24, 4.77], [2.47, 8.95, 8.52], [11.81, 12.8, 7.45], [1.44, 6.09, 9.99], [10.15, 6.18, 7.35], [1.58, 10.33, 1.11], [0.17, 6.83, 0.85], [5.6, 1.15, 9.36], [8.09, 9.23, 4.76], [9.55, 14.11, 10.48], [10.75, 0.12, 3.64], [10.55, 9.19, 0.52], [2.47, 7.27, 4.3], [7.61, 6.67, 14.8], [9.22, 10.35, 9.04], [9.05, 3.32, 10.59], [2.73, 2.81, 4.74], [14.48, 7.46, 11.84], [3.52, 5.55, 0.27], [6.42, 1.16, 3.51], [1.07, 12.89, 8.95], [14.6, 14.92, 4.94], [3.67, 14.86, 11.1], [12.74, 4.32, 10.61], [9.76, 3.87, 4.75], [12.6, 7.15, 4.08], [6.17, 7.3, 10.05], [1.03, 11.11, 5.06], [6.6, 7.42, 7.3], [3.68, 14.48, 6.61], [0.88, 3.42, 12.89], [10.22, 7.0, 11.45], [7.46, 12.69, 2.42], [5.33, 3.94, 12.26], [7.82, 10.4, 12.79], [13.24, 10.13, 0.81], [7.21, 0.49, 13.59], [12.01, 5.58, 14.53], [1.81, 11.11, 11.89], [3.85, 7.48, 13.08], [3.91, 12.0, 13.71], [3.84, 1.82, 0.59], [12.85, 3.11, 3.16], [8.82, 3.12, 0.82], [5.43, 11.51, 9.63], [0.77, 1.84, 8.69], [14.81, 5.4, 6.57], [7.82, 13.31, 6.78], [0.23, 2.41, 1.82], [6.63, 5.58, 3.85], [0.75, 14.42, 13.95], [3.16, 14.11, 2.8], [4.7, 10.66, 5.32], [13.8, 8.92, 8.01]]}}, "density": {"method": "The volume that VASP's r²SCAN+rVV10 gave after the learned potential's quench.", "known_error": "It was about 4% under the measured density in 32 chalcogenide glasses and films.", "g_per_cm3": 5.64}, "thermal_conductivity": {"method": "Calculated by the harmonic theory of Allen and Feldman, in r²SCAN+rVV10 without spin, by our plane-wave PAW DFT code. That relaxed the cell's atoms again at its volume, to 0.003 eV/Å, and found its force constants by perturbation theory, at 300 eV and Γ. They were interpolated to 4×4×4 wavevectors. The long-ranged forces of the Born charges are left out in this cell, where the filled and empty levels at that k-point, which may be a defect's, lie within 0.5 eV, and the levels there are smeared by 0.05 eV. A mode's diffusivity sums its couplings to the others by the heat flux, and we gave that sum's delta function a Gaussian's standard deviation of 0.29 meV, which is four spacings of the lower half of the modes. The modes have Bose–Einstein statistics, and the structure is frozen at every temperature. Anharmonicity, the long free paths of sound waves, any electrons' heat and a film's interfaces are left out.", "known_error": "It usually reads low, and it failed its check on changes. For about 35 chalcogenide glasses and films at room temperature, it gave a median of about 0.75 of the measured value, and 0.6 to 1.15 for eight in ten. Most bulk selenides read about 0.7, as did Ge₂Sb₂Te₅, the best-measured film, while one laboratory's films and two Te-rich glasses mostly read high. It followed the changes among bulk Ge–Ga–Se glasses, but among like tellurides it did worse than assuming none. Other temperatures are unchecked, and many such glasses soften or crystallise below 600 K.", "at_300_k_w_per_m_k": 0.139, "along_x_y_and_z_at_300_k_w_per_m_k": [0.148, 0.128, 0.141], "by_temperature_w_per_m_k": {"100 K": 0.131, "150 K": 0.136, "200 K": 0.138, "250 K": 0.139, "300 K": 0.139, "400 K": 0.14, "500 K": 0.14, "600 K": 0.14}}, "notes_on_the_results": {"remarks": ["1 of the 6 melts ended with crystallites or stacked layers, and is left out."]}, "run_times": ["r²SCAN+rVV10 relaxation, perturbation theory and Allen–Feldman sums in our DFT code (102 atoms): 3,143 s on 16 vCPUs (AMD EPYC)."]}